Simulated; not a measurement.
{"property": "XPS core-level shifts at a defect", "host": "wurtzite ZnO", "formula": "ZnO", "space_group": "P6_3mc", "defect": "Ag on a site of Zn next to S on a site of O", "symbol": "Ag_Zn–S_O(+3)", "charge": 3, "series": ["Core-level shifts of S in wurtzite ZnO", "Core-level shifts of Ag in wurtzite ZnO", "Core-level shifts of the host's atoms around a guest on a site of Zn next to S on a site of O in wurtzite ZnO"], "method": "Every value is calculated by DFT, and not measured, in the plane-wave PAW program VASP 6.6.1. The cell has 140 sites, on a lattice from r²SCAN in our DFT code, with one mean-value k-point, a cutoff of 410 eV, a finer grid for the density than usual and the PAW files Ag, O, S_GW and Zn. The start is the lowest state of this charge in an earlier search of many sites, shapes and spins, in r²SCAN and HSE06. Its relaxation is in the meta-GGA r²SCAN, as a closed shell. That state's bonds, charges and core levels are used to choose at most three atoms, within 5.5 Å of the defect. On that structure, r²SCAN, the screened hybrid HSE06 and the GGA PBEsol give each one's binding energy as the difference of two total energies (ΔSCF), without and with a whole core hole. Its electron leaves the cell, the valence electrons relax, and the atoms and the other core electrons are held. The hole has no spin, and there is no spin–orbit coupling. Such an energy holds a constant of the PAW file, so only its shift is given, from a reference in the same supercell. Our own code aligns each cell with the perfect one by its far atoms' core levels, and takes out the potential of a charged defect's images, as Kumagai and Oba's point charges (Phys. Rev. B 89, 195205) in the crystal's calculated static permittivity. Bader charges are from critic2, with the smooth valence density summed in the whole density's basins, so they can differ from all-electron ones. The warm-ups start from neutral atoms' density, which in a charged cell draws a harmless warning from VASP's mixer (BRMIX).", "definitions": "A positive shift is to a higher binding energy. It's that between two peaks of one sample, with one Fermi level, in the limit of few defects. A defect that moves the Fermi level also moves all the peaks together, which isn't counted. A charged defect's own potential is counted, with no screening by free carriers or by a nearby defect of the other sign. The initial-state part is from the Kohn–Sham core level in the ground state, and the screening part is the rest, which is negative where the electrons screen the hole better than at the reference. The final state is the one that an SCF with a closed shell reached, and there are no satellites, widths or intensities. Few atoms lie beside a dilute defect, so a shift doesn't show that its peak could be seen. A small v is a vacancy.", "lab_check": "This method missed its lab check, whose mark was a mean miss of 25%. On 36 shifts of a host's atom with one or two known bonds changed, r²SCAN's mean miss was 0.63 eV, or 56% of the measured shifts' mean size (59% in HSE06 and 52% in PBEsol). Of the 34 that were measured at 0.3 eV or more, it gave 33 the right sign and 1 almost no shift, but it gave the smaller shift of Si–H in silicon the wrong sign. All are lines of O, C, Si, Ge or As, so no metal's line was checked, and none was measured at a lone defect in a bulk crystal. They are of the same bond at a surface, at an interface or in a film, where its strain, screening and charge differ. Our shift was too large in 13 of the 14 where our defect was charged (mostly O–H), and too small in 15 of the 22 where it was neutral. On 6 shifts between two forms of a guest, mostly in heavily doped or implanted samples, r²SCAN's mean miss was 2.55 eV (89%), with every sign right. Most of that miss is from two shifts in SiO₂ between forms of opposite charge, which it made about 2.5 times too large.", "known_error": "In our tests in r²SCAN, a cell about twice as large moved 35 shifts at 16 charged defects by a mean 0.02 eV (1.5% of their mean size) and at most 0.08, and 12 shifts at 6 neutral ones by a mean 0.04 eV (6%) and at most 0.15, at a deep defect in silicon. A cutoff of 600 eV with harder PAW files for the light elements moved 20 shifts by a mean 0.01 eV (0.7%). Like atoms' core levels in the perfect cells differ by up to 0.04 eV, and mostly by under 0.01, so a shift of under 0.1 eV means little. Searching 61 defects again, with three times the random moves, found a lower state at 7 of their 183 stable charges (4%).", "notes": ["In our tests on a few gas molecules, the frozen core of this PAW file for S made S 2p shifts about 6% larger than all-electron ΔSCF's in PySCF."], "lines": [{"line": "S 2p", "atom": "S1", "which": "the defect's own S", "neighbours_in_r²SCAN": "2 O at 1.62 Å, 1 Ag at 2.32 Å and 1 Zn at 2.71 Å", "Bader_charge_in_r²SCAN_e": 1.22, "against": "the line of S_O(0) in the same crystal", "shift_eV": {"r²SCAN": 5.27, "HSE06": 5.56, "PBEsol": 4.95}, "agreement_between_methods": "The three methods agree on the sign. They span 0.61 eV, or 12% of their mean size.", "parts_in_r²SCAN_eV": {"initial_state": 5.27, "screening": 0.0}, "alignment_and_images_included_in_r²SCAN_eV": 1.12, "reference_sites_in_r²SCAN": [{"neighbours": "4 Zn at 2.24 to 2.25 Å", "Bader_charge_e": -0.98}]}, {"line": "Ag 3d", "atom": "Ag2", "which": "the defect's own Ag", "neighbours_in_r²SCAN": "3 O at 2.27 to 2.73 Å, 1 S at 2.32 Å and 4 Zn at 2.54 to 2.81 Å", "Bader_charge_in_r²SCAN_e": 0.39, "against": "the line of Ag_Zn(-1) in the same crystal", "shift_eV": {"r²SCAN": 3.65, "HSE06": 3.78, "PBEsol": 3.44}, "agreement_between_methods": "The three methods agree on the sign. They span 0.34 eV, or 9% of their mean size.", "parts_in_r²SCAN_eV": {"initial_state": 4.31, "screening": -0.66}, "alignment_and_images_included_in_r²SCAN_eV": 1.49, "reference_sites_in_r²SCAN": [{"neighbours": "4 O at 2.28 to 2.30 Å", "Bader_charge_e": 0.54}]}, {"line": "O 1s", "atom": "O4", "which": "the O whose bonds the defect changes most, or one of several such, which is on or near a site of its own, 1.6 Å from the nearest part of the defect", "neighbours_in_r²SCAN": "1 S at 1.62 Å and 1 Zn at 2.14 Å", "Bader_charge_in_r²SCAN_e": -1.22, "against": "the line of O in the perfect crystal", "note": "With the hole the far atoms feel only part of the charge that they do of a hole in the perfect crystal (71% in r²SCAN and 70% in PBEsol). So some charge may have fallen towards that hole, or another final state may lie close by, and this shift is less sure.", "shift_eV": {"r²SCAN": 3.0, "HSE06": 3.14, "PBEsol": 2.79}, "agreement_between_methods": "The three methods agree on the sign. They span 0.35 eV, or 12% of their mean size.", "parts_in_r²SCAN_eV": {"initial_state": 3.07, "screening": -0.07}, "alignment_and_images_included_in_r²SCAN_eV": 1.19, "reference_sites_in_r²SCAN": [{"neighbours": "4 Zn at 1.97 to 1.98 Å", "Bader_charge_e": -1.27}]}], "structure_in_r²SCAN": {"shape": "One S lies between the sites, with 2 O at 1.62 Å, 1 Ag at 2.32 Å and 1 Zn at 2.71 Å. One Ag lies between the sites, with 3 O at 2.27 to 2.73 Å, 1 S at 2.32 Å and 4 Zn at 2.54 to 2.81 Å. A 4-fold site of O is empty, 1.90 Å from the S and 1.36 Å from the Ag. A 4-fold site of Zn is empty, 1.02 Å from the S and 1.72 Å from the Ag. The two empty sites are 1.97 Å apart. Those two atoms are 2.32 Å apart.", "largest_force_eV_per_Å": 0.03, "triplet_above_the_closed_shell_at_this_structure_and_k_point_eV": 1.74, "nearest_and_most_shifted_atoms": {"columns": "atom, x, y and z (Å from the defect's middle), Bader charge (e), and initial-state shift (eV; Ag 3d, O 1s, S 2p and Zn 2p) from its own site in the perfect crystal, or for one of the defect's own atoms from its reference", "rows": ["S1 -0.119 0.959 0.633 +1.22 +5.27", "Ag2 0.326 -0.937 -0.623 +0.39 +4.31", "O3 0.634 2.172 -0.136 -1.24 +2.94", "O4 0.626 0.645 2.040 -1.22 +3.07", "O5 2.576 -0.680 -0.448 -1.24 +0.36", "O6 0.730 -3.288 -0.361 -1.23 +1.56", "Zn7 -2.850 0.711 0.457 +1.24 +2.11", "Zn8 -0.973 -2.828 0.471 +1.18 +2.33", "Zn9 -0.949 -0.471 -2.906 +1.21 +2.04", "Zn10 -1.139 3.457 0.402 +1.28 +1.60", "O11 0.771 0.419 -2.947 -1.25 +1.40", "Zn12 2.480 -2.455 0.324 +1.27 +1.00", "Zn13 2.477 -0.527 -2.387 +1.27 +0.91", "Zn14 -1.049 -0.556 2.971 +1.28 +1.80", "Zn15 0.686 2.545 3.026 +1.28 +1.47", "O16 -0.894 -2.383 -2.938 -1.25 +1.29", "Zn17 0.698 2.273 -2.387 +1.28 +1.57"]}, "references": {"Ag_Zn(-1)": "One Ag lies on a 4-fold site of Zn, with 4 O at 2.28 to 2.30 Å.", "S_O(0)": "One S lies on a 4-fold site of O, with 4 Zn at 2.24 to 2.25 Å."}, "primitive_cell_Å": ["3.2354 0.0000 0.0000", "-1.6177 2.8020 0.0000", "0.0000 0.0000 5.2115"], "supercell_matrix": [[2, 4, -1], [1, -3, -1], [-4, -3, -1]], "nearest_image_Å": 12.4}, "run_times": ["r²SCAN relaxation in VASP, with core levels and a triplet's single point, 3 runs (140 atoms): 583 to 1,110 s each on 16 vCPUs (AMD EPYC).", "r²SCAN relaxation of the perfect cell in VASP, with core levels (140 atoms): 606 s on 16 vCPUs (AMD EPYC).", "r²SCAN single point in VASP, and its Bader charges in critic2, 4 runs (140 atoms): 339 to 654 s each on 16 vCPUs (AMD EPYC).", "r²SCAN single points without a core hole and with each, in VASP, from a semilocal warm-up, 4 runs (140 atoms): 548 to 1,184 s each on 16 vCPUs (AMD EPYC, Intel Xeon).", "HSE06 single point without a core hole, in VASP, from a semilocal warm-up, 4 runs (140 atoms): 999 to 1,536 s each on 16 vCPUs (AMD EPYC, Intel Xeon).", "HSE06 single point with a core hole, in VASP, from a semilocal warm-up, 6 runs (140 atoms): 1,210 to 2,708 s each on 16 vCPUs (AMD EPYC, Intel Xeon).", "PBEsol single points without a core hole and with each, in VASP, from a semilocal warm-up, 4 runs (140 atoms): 374 to 551 s each on 16 vCPUs (AMD EPYC).", "PBEsol single point without a core hole, in VASP, from a semilocal warm-up (140 atoms): 241 s on 16 vCPUs (AMD EPYC)."]}